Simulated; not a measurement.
{"material": "amorphous SiO₂/largely crystalline HfO₂ with an oxide layer of 75% Po and 25% In", "family": "dipole layers between amorphous silica and largely crystalline hafnia", "design": {"dopant": "Po", "codopant": "In", "share": 25}, "added_cations_1e14_per_cm2": {"In": 1.81, "Po": 5.44}, "method": "Learned potentials made this structure. NEP89 quenched the two films, and PET-MAD relaxed them, and then, with every mass set to 25 u, melted the middle of the stack at 5000 K, held it at 3200 K for 4.5 ps, cooled it to 1400 K in 9 ps and then to 100 K, and relaxed it. r²SCAN at 500 eV (PAW, Γ point, dipole correction) then relaxed it for up to 12 steps, towards 0.12 eV/Å. Atoms tagged 0 stayed where the potentials put them, and those tagged 2 moved as one body. The undoped stacks' and crystalline oxides' values were calculated beforehand in the DFT code, with the same PAW files. A threshold shift is the vacuum step of a blank, which is the same stack with a layer of HfO₂, less this stack's.", "check_against_measurements": "This method missed its check: for six elements, differences between mean shifts were 0.32 V off, where 0.25 was allowed and predicting no change gives 0.44. That supports a large change's direction, and not its size. The other quantities are unchecked. No measured shift was compared for In. No measured shift was compared for Po.", "limits": "There is no silicon channel, gate metal or fixed charge, and the layer was put at the interface by hand. The potentials have no explicit long-range electrostatics. PET-MAD's energies favour large dipoles more than r²SCAN's do, so it probably exaggerates differences between layers. The slab's free faces can set its gap. The melt's height is fixed by an assumed volume for each oxide, which the added thickness mostly repeats.", "note": "This is one small glass. Its step scatters from glass to glass by 0.6 to 1.2 V, depending on the layer, so only the mean of many is a prediction. A state's shares are as the DFT code divides it among the atoms, and another division would give other shares.", "zero_of_the_shifts": "The blank only adds HfO₂ to HfO₂, which should shift nothing, yet its vacuum step lies 0.26 ± 0.05 V from that of the stack with no layer, for an unknown cause. So the zero of these shifts is unsure by about that much, and those from the blank were mostly more negative than the measured ones.", "threshold_shift_of_all_cells_V": {"mean": -0.716, "standard_error": 0.068, "cells": 125, "mean_from_the_stack_with_no_layer": -0.455}, "r2SCAN": {"vacuum_step_hafnia_less_silica_eV": -0.48, "slab_gap_eV": 3.182, "highest_filled_state_shares": {"O": 0.95, "Si": 0.0, "Hf": 0.05, "In": 0.0, "Po": 0.0}, "lowest_empty_state_shares": {"O": 0.47, "Si": 0.03, "Hf": 0.01, "In": 0.01, "Po": 0.47}, "threshold_shift_V": -1.138, "largest_force_left_eV_per_angstrom": 0.072, "dopants": {"In": {"effective_coordination_number": 4.64, "oxygen_bond_angstrom": 2.122, "share_of_its_oxygens_on_Si": 0.5, "share_of_its_oxygens_on_Hf": 0.4}, "Po": {"effective_coordination_number": 3.6, "oxygen_bond_angstrom": 2.084, "share_of_its_oxygens_on_Si": 0.48, "share_of_its_oxygens_on_Hf": 0.52}}, "Si_O_Si_bridges": 40, "oxygens_on_one_Si": 16, "O_O_bonds": 0}, "structure_from_the_learned_potentials": {"cell_angstrom": [10.5, 10.5, 30.0], "elements": "O O O O O O Si Si O Si Si O Si Si O O O Si O O O O O Si O Si O O O O O O Si O O Si Si Si O Si O O O O Si O O O Si O O Si Si Si O Si O O O Si O Si O O O Si O O O Si O O O Hf O Hf O O Hf O O O O O Hf Hf O O O O O O Hf O Hf O O O O Hf O O O O O O Hf Hf Hf Hf O O Hf O O O Hf Hf O O O Hf O O O Hf Hf Hf O Hf O O O Hf Hf O O Hf O O O O O Hf In O O Po O Po In O O O O O Po O O O Po O Po O O O Po", "tags": "01001011010111000000111110000110010111011001010100001110001000111111111121122112221212221211211211112221111212112222212221212222212112111211211111111111111111111111111", "positions_angstrom": [[6.141, 8.973, 7.674], [8.554, 7.519, 12.1], [9.391, 1.949, 9.434], [10.166, 5.298, 6.628], [1.035, 7.802, 10.228], [6.963, 2.756, 8.786], [8.324, 3.177, 9.579], [9.216, 8.816, 18.459], [1.742, 6.793, 5.856], [4.543, 8.662, 10.803], [8.683, 5.002, 7.234], [8.775, 0.558, 11.495], [1.671, 7.96, 11.703], [5.74, 3.16, 16.051], [5.403, 3.307, 6.829], [3.148, 7.397, 8.033], [1.824, 9.548, 8.357], [3.17, 6.574, 6.628], [3.683, 3.306, 8.806], [4.172, 9.455, 9.423], [5.584, 9.458, 11.751], [4.559, 1.303, 18.468], [5.645, 9.79, 14.43], [3.285, 3.63, 10.393], [5.135, 7.197, 10.525], [0.199, 6.823, 6.378], [8.494, 9.266, 6.95], [4.538, 7.1, 5.9], [6.724, 8.22, 5.379], [3.169, 2.115, 10.974], [1.621, 10.057, 15.03], [7.877, 6.436, 7.013], [0.592, 8.653, 8.944], [0.632, 4.313, 13.381], [10.077, 9.801, 9.427], [9.032, 0.425, 9.903], [0.83, 10.314, 13.618], [5.477, 0.035, 12.982], [7.638, 0.006, 9.188], [8.346, 5.917, 11.822], [3.954, 0.578, 12.991], [3.407, 5.007, 6.88], [8.854, 4.558, 8.808], [1.784, 7.042, 18.126], [5.357, 8.448, 6.317], [9.808, 5.288, 11.375], [4.016, 9.436, 6.659], [3.307, 3.12, 13.271], [8.147, 7.855, 6.168], [7.968, 3.675, 6.549], [6.979, 1.038, 6.841], [7.304, 10.127, 7.662], [2.94, 1.729, 12.531], [5.555, 5.674, 10.273], [6.522, 1.218, 12.645], [4.506, 4.257, 7.795], [0.11, 7.644, 7.78], [5.345, 5.358, 8.709], [5.902, 1.566, 15.859], [3.329, 9.028, 8.108], [9.567, 7.525, 5.4], [6.842, 2.643, 7.177], [7.909, 3.059, 11.156], [8.732, 2.319, 13.558], [3.208, 8.411, 11.67], [7.997, 1.813, 12.256], [4.508, 4.606, 10.98], [7.857, 5.238, 13.203], [7.116, 5.637, 10.756], [0.845, 5.088, 11.914], [1.447, 1.175, 12.92], [8.944, 5.183, 16.154], [10.364, 3.571, 24.619], [6.329, 8.928, 19.308], [10.364, 5.238, 20.957], [10.362, 10.262, 23.094], [5.113, 9.143, 22.807], [7.16, 2.093, 20.274], [4.993, 5.738, 20.175], [5.112, 6.421, 22.608], [5.113, 3.892, 22.798], [6.861, 3.572, 24.617], [6.997, 5.03, 20.914], [8.612, 9.147, 22.801], [5.039, 1.449, 20.431], [6.862, 5.01, 23.088], [10.365, 6.378, 24.559], [10.36, 1.128, 24.571], [6.184, 10.291, 20.666], [1.612, 9.142, 22.802], [0.272, 1.077, 18.758], [3.199, 5.1, 20.996], [1.612, 7.669, 24.191], [2.015, 9.719, 19.03], [3.465, 3.115, 18.316], [8.614, 3.897, 22.805], [9.771, 10.344, 14.041], [8.359, 10.077, 19.076], [5.743, 9.358, 17.377], [3.279, 6.19, 16.784], [5.12, 1.171, 22.61], [8.613, 6.424, 22.605], [3.36, 8.818, 24.621], [4.434, 7.731, 19.677], [6.157, 3.94, 14.658], [3.443, 0.056, 21.027], [10.167, 4.325, 17.606], [1.613, 2.423, 24.196], [8.695, 6.475, 20.489], [5.112, 7.671, 24.194], [3.396, 5.479, 14.696], [4.179, 3.507, 16.407], [10.365, 5.008, 23.088], [3.363, 6.375, 24.563], [1.617, 6.419, 22.605], [10.361, 8.819, 24.618], [3.362, 10.256, 23.093], [7.367, 6.188, 17.01], [6.862, 6.378, 24.562], [6.863, 8.82, 24.62], [8.614, 1.176, 22.61], [1.611, 0.761, 20.426], [1.614, 3.89, 22.801], [7.246, 7.051, 15.05], [3.364, 3.569, 24.618], [3.364, 5.008, 23.088], [8.612, 7.674, 24.19], [5.114, 2.424, 24.192], [3.365, 1.127, 24.562], [9.098, 1.346, 20.147], [1.609, 1.169, 22.613], [3.76, 5.201, 18.47], [3.187, 8.07, 16.174], [6.863, 10.262, 23.095], [7.192, 3.816, 19.176], [10.365, 10.4, 21.023], [8.719, 5.419, 18.682], [8.613, 2.424, 24.196], [6.255, 5.823, 18.631], [9.02, 2.936, 18.699], [6.867, 1.129, 24.57], [2.29, 1.804, 16.973], [0.203, 2.462, 20.841], [1.425, 4.009, 20.58], [9.127, 4.061, 14.416], [10.121, 7.494, 14.742], [2.842, 2.44, 20.221], [2.262, 7.943, 19.84], [1.524, 6.492, 12.342], [2.185, 3.839, 14.873], [1.12, 8.178, 16.043], [10.311, 2.983, 16.09], [0.928, 9.087, 12.561], [10.21, 9.171, 17.239], [1.841, 4.348, 10.829], [9.884, 7.891, 19.632], [5.662, 5.875, 14.2], [5.361, 6.105, 16.221], [7.112, 7.653, 20.54], [6.761, 3.744, 17.167], [0.459, 1.004, 16.732], [1.404, 3.928, 18.595], [8.594, 8.506, 13.978], [5.14, 3.516, 19.68], [1.409, 5.349, 16.317], [7.931, 7.937, 17.863], [4.595, 10.457, 16.232]]}, "structure_after_r2SCAN": {"cell_angstrom": [10.5, 10.5, 30.0], "elements": "O O O O O O Si Si O Si Si O Si Si O O O Si O O O O O Si O Si O O O O O O Si O O Si Si Si O Si O O O O Si O O O Si O O Si Si Si O Si O O O Si O Si O O O Si O O O Si O O O Hf O Hf O O Hf O O O O O Hf Hf O O O O O O Hf O Hf O O O O Hf O O O O O O Hf Hf Hf Hf O O Hf O O O Hf Hf O O O Hf O O O Hf Hf Hf O Hf O O O Hf Hf O O Hf O O O O O Hf In O O Po O Po In O O O O O Po O O O Po O Po O O O Po", "tags": "01001011010111000000111110000110010111011001010100001110001000111111111121122112221212221211211211112221111212112222212221212222212112111211211111111111111111111111111", "positions_angstrom": [[6.141, 8.973, 7.674], [8.628, 7.523, 12.077], [9.391, 1.949, 9.434], [10.166, 5.298, 6.628], [1.048, 7.803, 10.223], [6.963, 2.756, 8.786], [8.324, 3.174, 9.576], [9.243, 8.842, 18.367], [1.742, 6.793, 5.856], [4.558, 8.65, 10.79], [8.683, 5.002, 7.234], [8.779, 0.547, 11.491], [1.689, 7.965, 11.696], [5.766, 3.126, 15.95], [5.403, 3.307, 6.829], [3.148, 7.397, 8.033], [1.824, 9.548, 8.357], [3.17, 6.574, 6.628], [3.683, 3.306, 8.806], [4.172, 9.455, 9.423], [5.634, 9.424, 11.711], [4.588, 1.321, 18.376], [5.686, 9.739, 14.377], [3.322, 3.616, 10.396], [5.122, 7.173, 10.525], [0.199, 6.823, 6.378], [8.494, 9.266, 6.95], [4.538, 7.1, 5.9], [6.724, 8.22, 5.379], [3.185, 2.102, 10.966], [1.661, 10.081, 15.023], [7.877, 6.436, 7.013], [0.592, 8.653, 8.944], [0.674, 4.291, 13.315], [10.077, 9.801, 9.427], [9.034, 0.422, 9.901], [0.858, 10.32, 13.613], [5.509, -0.006, 12.941], [7.638, 0.006, 9.188], [8.4, 5.928, 11.775], [3.977, 0.51, 12.946], [3.407, 5.007, 6.88], [8.854, 4.558, 8.808], [1.836, 7.114, 17.978], [5.357, 8.448, 6.317], [9.856, 5.297, 11.31], [4.016, 9.436, 6.659], [3.403, 3.044, 13.296], [8.147, 7.855, 6.168], [7.968, 3.675, 6.549], [6.979, 1.038, 6.841], [7.304, 10.127, 7.662], [2.988, 1.699, 12.523], [5.579, 5.662, 10.269], [6.529, 1.2, 12.618], [4.506, 4.257, 7.795], [0.11, 7.644, 7.78], [5.345, 5.358, 8.709], [5.887, 1.532, 15.756], [3.329, 9.028, 8.108], [9.567, 7.525, 5.4], [6.842, 2.643, 7.177], [7.908, 3.055, 11.15], [8.749, 2.295, 13.542], [3.222, 8.425, 11.66], [7.999, 1.803, 12.243], [4.564, 4.571, 10.987], [7.922, 5.228, 13.145], [7.144, 5.66, 10.732], [0.88, 5.093, 11.878], [1.484, 1.174, 12.916], [8.972, 5.175, 16.077], [10.395, 3.589, 24.515], [6.353, 8.957, 19.21], [10.395, 5.251, 20.835], [10.393, 10.279, 22.99], [5.144, 9.161, 22.703], [7.191, 2.115, 20.189], [5.023, 5.748, 20.068], [5.143, 6.439, 22.504], [5.144, 3.909, 22.694], [6.891, 3.59, 24.513], [7.037, 5.049, 20.8], [8.643, 9.164, 22.697], [5.061, 1.476, 20.345], [6.893, 5.028, 22.984], [10.396, 6.395, 24.455], [10.391, 1.146, 24.467], [6.197, 10.312, 20.554], [1.642, 9.159, 22.698], [0.32, 1.117, 18.662], [3.231, 5.126, 20.883], [1.642, 7.687, 24.087], [2.075, 9.75, 18.891], [3.489, 3.121, 18.222], [8.644, 3.914, 22.701], [9.81, 10.348, 14.054], [8.393, 10.103, 18.984], [5.769, 9.356, 17.284], [3.364, 6.209, 16.661], [5.151, 1.188, 22.506], [8.643, 6.442, 22.501], [3.39, 8.835, 24.517], [4.428, 7.737, 19.559], [6.205, 3.906, 14.562], [3.47, 0.059, 20.917], [10.189, 4.33, 17.547], [1.643, 2.44, 24.092], [8.722, 6.482, 20.402], [5.143, 7.688, 24.09], [3.468, 5.469, 14.59], [4.205, 3.509, 16.295], [10.395, 5.026, 22.984], [3.394, 6.392, 24.459], [1.648, 6.436, 22.501], [10.392, 8.836, 24.514], [3.393, 10.273, 22.989], [7.411, 6.22, 16.921], [6.892, 6.396, 24.458], [6.894, 8.837, 24.516], [8.644, 1.194, 22.506], [1.642, 0.778, 20.327], [1.645, 3.907, 22.697], [7.302, 7.048, 14.936], [3.394, 3.587, 24.514], [3.394, 5.025, 22.984], [8.642, 7.692, 24.086], [5.145, 2.442, 24.088], [3.396, 1.145, 24.458], [9.127, 1.36, 20.076], [1.639, 1.187, 22.509], [3.776, 5.217, 18.351], [3.278, 8.093, 16.034], [6.894, 10.279, 22.991], [7.215, 3.818, 19.077], [10.405, 10.403, 20.911], [8.739, 5.437, 18.58], [8.644, 2.441, 24.092], [6.278, 5.836, 18.512], [9.048, 2.943, 18.593], [6.898, 1.147, 24.466], [2.332, 1.82, 16.845], [0.23, 2.48, 20.749], [1.46, 4.03, 20.502], [9.18, 4.048, 14.357], [10.186, 7.504, 14.721], [2.878, 2.462, 20.12], [2.308, 7.989, 19.708], [1.551, 6.495, 12.331], [2.239, 3.84, 14.832], [1.187, 8.196, 16.039], [10.379, 2.999, 16.011], [0.941, 9.089, 12.555], [10.247, 9.232, 17.161], [1.894, 4.363, 10.809], [9.909, 7.896, 19.519], [5.726, 5.82, 14.111], [5.421, 6.108, 16.108], [7.134, 7.661, 20.398], [6.772, 3.705, 17.075], [0.494, 1.029, 16.664], [1.424, 3.931, 18.51], [8.662, 8.481, 13.948], [5.17, 3.545, 19.576], [1.493, 5.331, 16.227], [7.982, 7.972, 17.727], [4.623, 10.417, 16.132]]}, "run_times": ["melt and quench of 2 cells with the learned potential PET-MAD, 64 runs (167 atoms): 2,156 to 4,934 s each on 4 vCPUs (AMD EPYC, Intel Xeon).", "r²SCAN relaxation, 125 runs (167 atoms): 555 to 2,486 s each on 16 vCPUs (AMD EPYC, Intel Xeon).", "HSE06 single point, 4 runs (167 atoms): 668 to 1,699 s each on 16 vCPUs (AMD EPYC, Intel Xeon)."]}